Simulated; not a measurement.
{"formula": "BaNi2As2", "space_group": "I4/mmm", "property": "electric field gradients and quadrupole couplings", "method": {"name": "r²SCAN", "program": "our DFT code", "known_error": "In our tests on 74 crystals, 83 quadrupole couplings of various elements lay typically 10% from the measured ones, and within 25% four times in five, though small ones can be far off."}, "notes": ["The gradients are for atoms at rest. Vzz is the tensor's principal value of largest size. A coupling is the size of eQVzz/h, for the isotope's tabulated quadrupole moment Q (Stone, IAEA, INDC(NDS)-0833, 2021).", "The gradient at Ni is less sure than the known error says. In our repeats of gradients over 0.3 × 10²¹ V/m² that passed our other checks, our DFT code's and VASP's sizes differed by over a quarter at 17 of 48 sites of Ni and 12 of 44 of Ir, against 4% of all others."], "caution": "Some of these results are doubtful; see the notes after them.", "structure": {"cell": {"a": 4.089, "c": 12}, "sites": [["Ba", "2a", 0, 0, 0], ["Ni", "4d", 0, 0.5, 0.25], ["As", "4e", 0, 0, 0.3444]], "relaxed_in": "r²SCAN", "starting_structure": "a calculated one from the Materials Project"}, "values": {"sites": {"Ba": {"Vzz_1e21_V_per_m2": -5.05, "asymmetry": 0.0, "isotope": "137Ba", "quadrupole_coupling_size_MHz": 28.8, "highest_NQR_line_MHz": 14.4}, "Ni": {"Vzz_1e21_V_per_m2": 0.91, "asymmetry": 0.0, "isotope": "61Ni", "quadrupole_coupling_size_MHz": 3.57, "highest_NQR_line_MHz": 1.78}, "As": {"Vzz_1e21_V_per_m2": 3.78, "asymmetry": 0.0, "Vzz_axis": "along c", "isotope": "75As", "quadrupole_coupling_size_MHz": 28.4, "highest_NQR_line_MHz": 14.2}}}, "ground_state": {"method": "r²SCAN", "program": "our DFT code", "energy_above_hull_meV_per_atom": 0, "magnetic_order": "none"}, "notes_on_the_results": {"notes": ["By Löwdin's projections, As's p orbital along the axis of Vzz holds 1.25 electrons, and the two across it 1.30 each on average. These counts move charge from anions to cations, so they compare only between sites with like neighbours, and to about 0.03 electron. So small an imbalance says little about the gradient.", "At Ba and Ni, a coarser mesh of k-points may change the gradient by up to a quarter, or by 0.04 × 10²¹ V/m² where it is small.", "The remaining notes are on the crystal's structure and ground state.", "The crystal's relaxation began in space group C2/m with 5 atoms in the primitive cell, and ended within 0.03 Å of the higher symmetry of space group I4/mmm."]}, "run_times": {"this_property": ["Our DFT code, r²SCAN single point with electric field gradients, 2 runs (5 atoms): 16 s (1,944 k-points) and 31 s (4,000 k-points) on 4 vCPUs (AMD EPYC).", "Our DFT code, r²SCAN single point (5 atoms, 864 k-points): 11 s on 4 vCPUs (AMD EPYC).", "Together these used 3.9 vCPU-minutes."]}}